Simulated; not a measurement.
{"formula": "Ca3Fe2O5Cl2", "space_group": "I4/mmm", "property": "infrared spectrum", "method": {"name": "r²SCAN+U+rVV10 (U = 2.5 eV on Fe), from the harmonic vibrations at Γ and the Born charges, with those charges from Berry phases, and with the electronic permittivity in HSE06", "program": "dft", "known_error": "In our tests of r²SCAN on 200 measured infrared and Raman lines of 41 crystals, half of the frequencies were within 1.6% and nine in ten within 7%, soft ones worst, but no intensity was compared with a measurement; none of those tests was on a magnet."}, "notes": ["In our tests HSE06's electronic permittivity was 5% below the measured one in MnO, and 7 to 25% below PBEsol+U's in four oxides.", "By symmetry, the optical modes are 4A1g + B1g + 5Eg, seen in Raman spectra alone; 5A2u + 6Eu, seen in infrared spectra alone; and B2u, seen in neither.", "Only a few kinds of bond are examined in naming a mode's motion, so it may also stretch others.", "The magnetic order has less symmetry than the atoms, and the modes are averaged over its domains, so any splitting that it causes is left out.", "The lines are at their harmonic, transverse frequencies, and a negative one is imaginary. Stability away from Γ wasn't calculated. Intensities are areas, averaged over directions and for a mole of the formula as it's written. A relative one has the largest as 100, and is null where symmetry forbids the line. Brackets give the direction of the field that is absorbed. Only the main shares of the kinetic energy are given.", "The remaining notes are on the crystal's structure and ground state.", "In our tests on oxides, the gap in r²SCAN with a U missed measured ones by 0.5 eV on average, and was about as often too wide as too narrow.", "r²SCAN+U+rVV10 can choose the wrong magnetic order, or give one to a crystal that really has none."], "caution": "Some of these results are doubtful; see the notes after them.", "values": {"infrared_active_lines": 11, "strongest_line_cm-1": null, "as_calculated_for_the_unstable_structure": {"strongest_line_cm-1": 304, "its_intensity_km_per_mol": 2838, "total_intensity_km_per_mol": 8914, "highest_polar_longitudinal_frequency_cm-1": 819, "lines": [{"frequency_cm-1": -75, "symmetry": "Eu (⊥ c)", "relative_intensity": 32, "raman_active": false, "kinetic_energy": "Ca 80%, O 19%"}, {"frequency_cm-1": 80, "symmetry": "Eg", "relative_intensity": null, "raman_active": true, "kinetic_energy": "Ca 36%, Fe 30%, O 25%"}, {"frequency_cm-1": 94, "symmetry": "A2u (∥ c)", "relative_intensity": 21, "raman_active": false, "kinetic_energy": "Ca 60%, Cl 35%"}, {"frequency_cm-1": 128, "symmetry": "Eu (⊥ c)", "relative_intensity": 1, "raman_active": false, "kinetic_energy": "Cl 75%"}, {"frequency_cm-1": 140, "symmetry": "A1g", "relative_intensity": null, "raman_active": true, "kinetic_energy": "Ca 45%, Cl 32%, O 17%"}, {"frequency_cm-1": 173, "symmetry": "Eg", "relative_intensity": null, "raman_active": true, "kinetic_energy": "Cl 85%"}, {"frequency_cm-1": 179, "symmetry": "A2u (∥ c)", "relative_intensity": 0, "raman_active": false, "kinetic_energy": "Fe 46%, Cl 30%, Ca 19%"}, {"frequency_cm-1": 180, "symmetry": "Eu (⊥ c)", "relative_intensity": 11, "raman_active": false, "kinetic_energy": "O 53%, Ca 41%"}, {"frequency_cm-1": 205, "symmetry": "B2u", "relative_intensity": null, "raman_active": false, "kinetic_energy": "O 100%"}, {"frequency_cm-1": 217, "symmetry": "B1g", "relative_intensity": null, "raman_active": true, "kinetic_energy": "O 100%"}, {"frequency_cm-1": 217, "symmetry": "Eg", "relative_intensity": null, "raman_active": true, "kinetic_energy": "Ca 60%, Fe 29%"}, {"frequency_cm-1": 231, "symmetry": "Eu (⊥ c)", "relative_intensity": 8, "raman_active": false, "kinetic_energy": "Ca 41%, O 35%, Fe 23%"}, {"frequency_cm-1": 247, "symmetry": "A1g", "relative_intensity": null, "raman_active": true, "kinetic_energy": "Cl 64%"}, {"frequency_cm-1": 247, "symmetry": "A2u (∥ c)", "relative_intensity": 6, "raman_active": false, "kinetic_energy": "Ca 84%"}, {"frequency_cm-1": 290, "symmetry": "A1g", "relative_intensity": null, "raman_active": true, "kinetic_energy": "Fe 58%, Ca 34%"}, {"frequency_cm-1": 300, "symmetry": "Eg", "relative_intensity": null, "raman_active": true, "kinetic_energy": "O 73%, Fe 24%"}, {"frequency_cm-1": 304, "symmetry": "Eu (⊥ c)", "relative_intensity": 100, "raman_active": false, "kinetic_energy": "O 67%, Fe 27%"}, {"frequency_cm-1": 375, "symmetry": "A2u (∥ c)", "relative_intensity": 26, "raman_active": false, "kinetic_energy": "O 75%"}, {"frequency_cm-1": 475, "symmetry": "A1g", "relative_intensity": null, "raman_active": true, "kinetic_energy": "O 66%, Fe 23%"}, {"frequency_cm-1": 618, "symmetry": "Eg", "relative_intensity": null, "raman_active": true, "kinetic_energy": "O 92%", "motion": "stretches Fe–O"}, {"frequency_cm-1": 621, "symmetry": "Eu (⊥ c)", "relative_intensity": 94, "raman_active": false, "kinetic_energy": "O 93%", "motion": "stretches Fe–O"}, {"frequency_cm-1": 792, "symmetry": "A2u (∥ c)", "relative_intensity": 16, "raman_active": false, "kinetic_energy": "O 92%", "motion": "stretches Fe–O"}]}}, "structure": {"cell": {"a": 3.859, "c": 22.872}, "sites": [["Ca", "2a", 0, 0, 0], ["Ca", "4e", 0, 0, 0.1554], ["Fe", "4e", 0, 0, 0.4179], ["O", "2b", 0, 0, 0.5], ["O", "8g", 0, 0.5, 0.0932], ["Cl", "4e", 0, 0, 0.2948]], "relaxed_in": "r²SCAN+U+rVV10 (U = 2.5 eV on Fe)", "starting_structure": "a calculated one from the Materials Project"}, "ground_state": {"method": "r²SCAN+U+rVV10", "program": "dft", "energy_above_hull_meV_per_atom": 16, "magnetic_order": "antiferromagnetic"}, "notes_on_the_results": {"notes": ["The second strongest line, at 621 cm⁻¹, is 94% as strong as the strongest, so a small error could make them change places. No line or strength counts as a value, since the structure is unstable.", "The Born charges, as means over directions and each element's atoms, are 2.47 for Ca, 3.62 for Fe, −2.38 for O and −1.37 for Cl. A line's dipole needn't follow from the mean Born charges, since their principal values run from 2.72 to 4.07 for Fe, from −3.71 to −1.66 for O and from −1.72 to −1.19 for Cl.", "An imaginary frequency means that in r²SCAN+U+rVV10 the crystal would distort along that vibration. Moving the atoms along the vibration at 75i cm⁻¹ would lower the space group to Imm2 or Fmm2, or further, depending on how its components are combined."]}, "run_times": {"this_property": ["r²SCAN+U+rVV10 finite-difference Γ-point phonons with their ground state (24 atoms, 48 k-points, spin-polarised): 5.6 min on 16 vCPUs (AMD EPYC).", "r²SCAN+U+rVV10 single point with Berry-phase polarisation, 17 runs (24 atoms, 6×6×6 k-mesh, spin-polarised): 28 to 92 s each on 16 vCPUs (AMD EPYC), summing to 17 min.", "HSE06 single point (24 atoms, 24 k-points, spin-polarised): 59 s on 16 vCPUs (AMD EPYC).", "HSE06 DFPT permittivity and Born charges with their ground state (24 atoms, 24 k-points, further k-points of its own for the field's response, spin-polarised): 5.6 min on 32 vCPUs (AMD EPYC).", "Together these used 9.4 vCPU-hours."]}}